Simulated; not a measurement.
{"formula": "FeB4O7", "space_group": "P2_1/m", "property": "shifts of the vibrations at Γ with pressure", "method": {"name": "harmonic modes at Γ, from force constants by displacements in r²SCAN+U, in cells with 2% less and more volume, with the shape and atoms relaxed, in the same magnetic order", "program": "The DFT code, with our own scripts for the modes and their slopes", "known_error": "We haven't tested a magnet's slopes against measurement, but in 14 insulators without moments, half of 62 measured slopes, all under 10 cm⁻¹ per GPa, were met within 0.4."}, "notes": ["A Grüneisen parameter is −d ln ν/d ln V, and a slope is that times the frequency over the bulk modulus, both at zero pressure and 0 K.", "In our tests, two codes' Grüneisen parameters differed by up to 0.15 for lines above 170 cm⁻¹, and mostly by up to 0.4 for those from 90 to 150, and none under 90 was compared. For a line near 90 cm⁻¹ that pressure softens fast, they were −5.9 and −4.4.", "Polar modes are taken at their transverse frequencies.", "The magnetic order lowers the symmetry, and so splits some lines. Their means are given.", "The remaining notes are on the crystal's structure and ground state.", "In our tests on oxides, the gap in r²SCAN with a U missed measured ones by 0.5 eV on average, and was about as often too wide as too narrow.", "r²SCAN+U can choose the wrong magnetic order, or give one to a crystal that really has none.", "With a U, an order of the d orbitals can distort a crystal far more than it really does."], "structure": {"cell": {"a": 6.322, "b": 5.188, "c": 6.362, "beta": 117.66}, "sites": [["Fe", "2e", 0.2276, 0.25, 0.2258], ["B", "2e", 0.6847, 0.25, 0.9213], ["B", "2e", 0.9188, 0.25, 0.6817], ["B", "4f", 0.296, 0.5002, 0.7056], ["O", "2e", 0.1922, 0.25, 0.756], ["O", "2e", 0.7569, 0.25, 0.1924], ["O", "2e", 0.913, 0.25, 0.9104], ["O", "4f", 0.1913, 0.5228, 0.452], ["O", "4f", 0.4488, 0.5233, 0.1874]], "relaxed_in": "r²SCAN+U (U = 2.5 eV on Fe)", "starting_structure": "a calculated one from the Materials Project"}, "values": {"highest_mode_slope_cm-1_per_GPa": 3.9, "highest_mode_gruneisen_parameter": 0.75, "least_gruneisen_parameter_of_modes_from_50_cm-1": -2.8, "modes": [{"frequency_cm-1": 160, "symmetry": "Bg", "allowed_in": "Raman", "gruneisen_parameter": 0.1, "slope_cm-1_per_GPa": 0.1, "kinetic_energy_and_motion": "Fe 83%"}, {"frequency_cm-1": 162, "symmetry": "Ag", "allowed_in": "Raman", "gruneisen_parameter": 1.4, "slope_cm-1_per_GPa": 1.0, "kinetic_energy_and_motion": "Fe 91%"}, {"frequency_cm-1": 164, "symmetry": "Au", "allowed_in": "infrared", "gruneisen_parameter": -2.8, "slope_cm-1_per_GPa": -2.0, "kinetic_energy_and_motion": "O 54%, Fe 43%"}, {"frequency_cm-1": 170, "symmetry": "Ag", "allowed_in": "Raman", "gruneisen_parameter": 0.65, "slope_cm-1_per_GPa": 0.5, "kinetic_energy_and_motion": "Fe 69%, O 26%"}, {"frequency_cm-1": 181, "symmetry": "Bu", "allowed_in": "infrared", "gruneisen_parameter": 1.66, "slope_cm-1_per_GPa": 1.3, "kinetic_energy_and_motion": "Fe 70%, O 23%"}, {"frequency_cm-1": 211, "symmetry": "Bg", "allowed_in": "Raman", "gruneisen_parameter": 0.36, "slope_cm-1_per_GPa": 0.3, "kinetic_energy_and_motion": "O 85%"}, {"frequency_cm-1": 252, "symmetry": "Bu", "allowed_in": "infrared", "gruneisen_parameter": 2.46, "slope_cm-1_per_GPa": 2.7, "kinetic_energy_and_motion": "Fe 71%, O 23%"}, {"frequency_cm-1": 260, "symmetry": "Ag", "allowed_in": "Raman", "gruneisen_parameter": 0.97, "slope_cm-1_per_GPa": 1.1, "kinetic_energy_and_motion": "O 64%, Fe 31%"}, {"frequency_cm-1": 279, "symmetry": "Au", "allowed_in": "infrared", "gruneisen_parameter": 0.44, "slope_cm-1_per_GPa": 0.5, "kinetic_energy_and_motion": "O 91%"}, {"frequency_cm-1": 299, "symmetry": "Bg", "allowed_in": "Raman", "gruneisen_parameter": 0.38, "slope_cm-1_per_GPa": 0.5, "kinetic_energy_and_motion": "O 91%"}, {"frequency_cm-1": 315, "symmetry": "Au", "allowed_in": "infrared", "gruneisen_parameter": 0.03, "slope_cm-1_per_GPa": 0.0, "kinetic_energy_and_motion": "O 91%"}, {"frequency_cm-1": 331, "symmetry": "Ag", "allowed_in": "Raman", "gruneisen_parameter": 1.04, "slope_cm-1_per_GPa": 1.5, "kinetic_energy_and_motion": "O 77%, B 22%"}, {"frequency_cm-1": 333, "symmetry": "Au", "allowed_in": "infrared", "gruneisen_parameter": 1.25, "slope_cm-1_per_GPa": 1.8, "kinetic_energy_and_motion": "O 63%, Fe 25%"}, {"frequency_cm-1": 368, "symmetry": "Ag", "allowed_in": "Raman", "gruneisen_parameter": 1.23, "slope_cm-1_per_GPa": 2.0, "kinetic_energy_and_motion": "O 62%, B 33%"}, {"frequency_cm-1": 385, "symmetry": "Bg", "allowed_in": "Raman", "gruneisen_parameter": 1.74, "slope_cm-1_per_GPa": 2.9, "kinetic_energy_and_motion": "O 65%, B 33%"}, {"frequency_cm-1": 388, "symmetry": "Bu", "allowed_in": "infrared", "gruneisen_parameter": 0.85, "slope_cm-1_per_GPa": 1.4, "kinetic_energy_and_motion": "O 92%"}, {"frequency_cm-1": 442, "symmetry": "Bg", "allowed_in": "Raman", "gruneisen_parameter": 1.29, "slope_cm-1_per_GPa": 2.5, "kinetic_energy_and_motion": "O 83%"}, {"frequency_cm-1": 448, "symmetry": "Bu", "allowed_in": "infrared", "gruneisen_parameter": 0.6, "slope_cm-1_per_GPa": 1.2, "kinetic_energy_and_motion": "O 93%"}, {"frequency_cm-1": 453, "symmetry": "Bg", "allowed_in": "Raman", "gruneisen_parameter": 1.13, "slope_cm-1_per_GPa": 2.2, "kinetic_energy_and_motion": "O 87%"}, {"frequency_cm-1": 459, "symmetry": "Au", "allowed_in": "infrared", "gruneisen_parameter": 1.22, "slope_cm-1_per_GPa": 2.5, "kinetic_energy_and_motion": "O 89%"}, {"frequency_cm-1": 462, "symmetry": "Ag", "allowed_in": "Raman", "gruneisen_parameter": 0.79, "slope_cm-1_per_GPa": 1.6, "kinetic_energy_and_motion": "O 77%, B 22%"}, {"frequency_cm-1": 469, "symmetry": "Ag", "allowed_in": "Raman", "gruneisen_parameter": 1.04, "slope_cm-1_per_GPa": 2.1, "kinetic_energy_and_motion": "O 76%, B 24%"}, {"frequency_cm-1": 501, "symmetry": "Bg", "allowed_in": "Raman", "gruneisen_parameter": 0.29, "slope_cm-1_per_GPa": 0.6, "kinetic_energy_and_motion": "O 77%, B 23%"}, {"frequency_cm-1": 523, "symmetry": "Bu", "allowed_in": "infrared", "gruneisen_parameter": 0.61, "slope_cm-1_per_GPa": 1.4, "kinetic_energy_and_motion": "O 94%"}, {"frequency_cm-1": 534, "symmetry": "Bu", "allowed_in": "infrared", "gruneisen_parameter": 1.15, "slope_cm-1_per_GPa": 2.7, "kinetic_energy_and_motion": "O 89%"}, {"frequency_cm-1": 542, "symmetry": "Bg", "allowed_in": "Raman", "gruneisen_parameter": 0.97, "slope_cm-1_per_GPa": 2.3, "kinetic_energy_and_motion": "O 68%, B 31%"}, {"frequency_cm-1": 549, "symmetry": "Ag", "allowed_in": "Raman", "gruneisen_parameter": 0.74, "slope_cm-1_per_GPa": 1.8, "kinetic_energy_and_motion": "O 97%"}, {"frequency_cm-1": 550, "symmetry": "Au", "allowed_in": "infrared", "gruneisen_parameter": 1.98, "slope_cm-1_per_GPa": 4.8, "kinetic_energy_and_motion": "O 69%, B 31%"}, {"frequency_cm-1": 553, "symmetry": "Au", "allowed_in": "infrared", "gruneisen_parameter": 0.26, "slope_cm-1_per_GPa": 0.6, "kinetic_energy_and_motion": "O 67%, B 33%"}, {"frequency_cm-1": 569, "symmetry": "Ag", "allowed_in": "Raman", "gruneisen_parameter": 1.6, "slope_cm-1_per_GPa": 4.0, "kinetic_energy_and_motion": "B 64%, O 36%"}, {"frequency_cm-1": 613, "symmetry": "Au", "allowed_in": "infrared", "gruneisen_parameter": 0.86, "slope_cm-1_per_GPa": 2.3, "kinetic_energy_and_motion": "B 52%, O 46%"}, {"frequency_cm-1": 617, "symmetry": "Ag", "allowed_in": "Raman", "gruneisen_parameter": 1.62, "slope_cm-1_per_GPa": 4.4, "kinetic_energy_and_motion": "O 85%"}, {"frequency_cm-1": 633, "symmetry": "Bu", "allowed_in": "infrared", "gruneisen_parameter": 1.53, "slope_cm-1_per_GPa": 4.2, "kinetic_energy_and_motion": "O 84%, B 16%"}, {"frequency_cm-1": 634, "symmetry": "Ag", "allowed_in": "Raman", "gruneisen_parameter": 1.67, "slope_cm-1_per_GPa": 4.6, "kinetic_energy_and_motion": "O 78%, B 22%"}, {"frequency_cm-1": 646, "symmetry": "Bg", "allowed_in": "Raman", "gruneisen_parameter": 1.28, "slope_cm-1_per_GPa": 3.6, "kinetic_energy_and_motion": "B 67%, O 33%"}, {"frequency_cm-1": 663, "symmetry": "Bg", "allowed_in": "Raman", "gruneisen_parameter": 2.06, "slope_cm-1_per_GPa": 6.0, "kinetic_energy_and_motion": "O 50%, B 50%; stretches B–O"}, {"frequency_cm-1": 665, "symmetry": "Bu", "allowed_in": "infrared", "gruneisen_parameter": 1.27, "slope_cm-1_per_GPa": 3.7, "kinetic_energy_and_motion": "B 55%, O 45%"}, {"frequency_cm-1": 695, "symmetry": "Bu", "allowed_in": "infrared", "gruneisen_parameter": 2.09, "slope_cm-1_per_GPa": 6.3, "kinetic_energy_and_motion": "B 67%, O 33%; stretches B–O"}, {"frequency_cm-1": 699, "symmetry": "Au", "allowed_in": "infrared", "gruneisen_parameter": 1.26, "slope_cm-1_per_GPa": 3.9, "kinetic_energy_and_motion": "O 64%, B 36%; stretches B–O"}, {"frequency_cm-1": 701, "symmetry": "Au", "allowed_in": "infrared", "gruneisen_parameter": 1.94, "slope_cm-1_per_GPa": 6.0, "kinetic_energy_and_motion": "O 59%, B 41%; stretches B–O"}, {"frequency_cm-1": 713, "symmetry": "Ag", "allowed_in": "Raman", "gruneisen_parameter": 0.87, "slope_cm-1_per_GPa": 2.7, "kinetic_energy_and_motion": "O 53%, B 47%"}, {"frequency_cm-1": 723, "symmetry": "Bu", "allowed_in": "infrared", "gruneisen_parameter": 0.63, "slope_cm-1_per_GPa": 2.0, "kinetic_energy_and_motion": "O 56%, B 44%"}, {"frequency_cm-1": 734, "symmetry": "Ag", "allowed_in": "Raman", "gruneisen_parameter": 1.23, "slope_cm-1_per_GPa": 3.9, "kinetic_energy_and_motion": "O 87%"}, {"frequency_cm-1": 741, "symmetry": "Bu", "allowed_in": "infrared", "gruneisen_parameter": 0.73, "slope_cm-1_per_GPa": 2.4, "kinetic_energy_and_motion": "O 72%, B 27%"}, {"frequency_cm-1": 756, "symmetry": "Bg", "allowed_in": "Raman", "gruneisen_parameter": 0.97, "slope_cm-1_per_GPa": 3.2, "kinetic_energy_and_motion": "O 97%"}, {"frequency_cm-1": 780, "symmetry": "Bu", "allowed_in": "infrared", "gruneisen_parameter": 0.78, "slope_cm-1_per_GPa": 2.7, "kinetic_energy_and_motion": "O 70%, B 30%"}, {"frequency_cm-1": 784, "symmetry": "Ag", "allowed_in": "Raman", "gruneisen_parameter": 1.51, "slope_cm-1_per_GPa": 5.2, "kinetic_energy_and_motion": "O 79%, B 21%; stretches B–O"}, {"frequency_cm-1": 801, "symmetry": "Bu", "allowed_in": "infrared", "gruneisen_parameter": 1.52, "slope_cm-1_per_GPa": 5.3, "kinetic_energy_and_motion": "O 84%, B 16%; stretches B–O"}, {"frequency_cm-1": 864, "symmetry": "Bu", "allowed_in": "infrared", "gruneisen_parameter": 1.05, "slope_cm-1_per_GPa": 4.0, "kinetic_energy_and_motion": "O 62%, B 38%; stretches B–O"}, {"frequency_cm-1": 886, "symmetry": "Ag", "allowed_in": "Raman", "gruneisen_parameter": 1.15, "slope_cm-1_per_GPa": 4.5, "kinetic_energy_and_motion": "O 70%, B 30%; stretches B–O"}, {"frequency_cm-1": 908, "symmetry": "Ag", "allowed_in": "Raman", "gruneisen_parameter": 0.89, "slope_cm-1_per_GPa": 3.5, "kinetic_energy_and_motion": "O 65%, B 35%"}, {"frequency_cm-1": 930, "symmetry": "Bg", "allowed_in": "Raman", "gruneisen_parameter": 0.88, "slope_cm-1_per_GPa": 3.6, "kinetic_energy_and_motion": "O 60%, B 40%; stretches B–O"}, {"frequency_cm-1": 963, "symmetry": "Au", "allowed_in": "infrared", "gruneisen_parameter": 0.69, "slope_cm-1_per_GPa": 2.9, "kinetic_energy_and_motion": "O 63%, B 37%; stretches B–O"}, {"frequency_cm-1": 973, "symmetry": "Ag", "allowed_in": "Raman", "gruneisen_parameter": 1.03, "slope_cm-1_per_GPa": 4.4, "kinetic_energy_and_motion": "B 56%, O 44%; stretches B–O"}, {"frequency_cm-1": 1028, "symmetry": "Au", "allowed_in": "infrared", "gruneisen_parameter": 0.92, "slope_cm-1_per_GPa": 4.2, "kinetic_energy_and_motion": "B 59%, O 41%; stretches B–O"}, {"frequency_cm-1": 1028, "symmetry": "Ag", "allowed_in": "Raman", "gruneisen_parameter": 0.85, "slope_cm-1_per_GPa": 3.8, "kinetic_energy_and_motion": "B 77%, O 23%; stretches B–O"}, {"frequency_cm-1": 1030, "symmetry": "Bg", "allowed_in": "Raman", "gruneisen_parameter": 0.93, "slope_cm-1_per_GPa": 4.2, "kinetic_energy_and_motion": "B 54%, O 46%; stretches B–O"}, {"frequency_cm-1": 1043, "symmetry": "Bu", "allowed_in": "infrared", "gruneisen_parameter": 0.86, "slope_cm-1_per_GPa": 3.9, "kinetic_energy_and_motion": "B 80%, O 20%; stretches B–O"}, {"frequency_cm-1": 1058, "symmetry": "Bu", "allowed_in": "infrared", "gruneisen_parameter": 1.02, "slope_cm-1_per_GPa": 4.7, "kinetic_energy_and_motion": "B 63%, O 37%; stretches B–O"}, {"frequency_cm-1": 1069, "symmetry": "Ag", "allowed_in": "Raman", "gruneisen_parameter": 0.75, "slope_cm-1_per_GPa": 3.5, "kinetic_energy_and_motion": "B 80%, O 20%; stretches B–O"}, {"frequency_cm-1": 1077, "symmetry": "Au", "allowed_in": "infrared", "gruneisen_parameter": 0.54, "slope_cm-1_per_GPa": 2.6, "kinetic_energy_and_motion": "B 81%, O 19%; stretches B–O"}, {"frequency_cm-1": 1088, "symmetry": "Bu", "allowed_in": "infrared", "gruneisen_parameter": 0.76, "slope_cm-1_per_GPa": 3.6, "kinetic_energy_and_motion": "B 78%, O 22%; stretches B–O"}, {"frequency_cm-1": 1133, "symmetry": "Bg", "allowed_in": "Raman", "gruneisen_parameter": 0.48, "slope_cm-1_per_GPa": 2.4, "kinetic_energy_and_motion": "B 90%; stretches B–O"}, {"frequency_cm-1": 1138, "symmetry": "Bu", "allowed_in": "infrared", "gruneisen_parameter": 0.67, "slope_cm-1_per_GPa": 3.4, "kinetic_energy_and_motion": "B 57%, O 43%; stretches B–O"}, {"frequency_cm-1": 1146, "symmetry": "Au", "allowed_in": "infrared", "gruneisen_parameter": 0.55, "slope_cm-1_per_GPa": 2.8, "kinetic_energy_and_motion": "B 68%, O 32%; stretches B–O"}, {"frequency_cm-1": 1169, "symmetry": "Ag", "allowed_in": "Raman", "gruneisen_parameter": 0.71, "slope_cm-1_per_GPa": 3.6, "kinetic_energy_and_motion": "B 70%, O 30%; stretches B–O"}, {"frequency_cm-1": 1178, "symmetry": "Ag", "allowed_in": "Raman", "gruneisen_parameter": 0.73, "slope_cm-1_per_GPa": 3.8, "kinetic_energy_and_motion": "B 55%, O 44%; stretches B–O"}, {"frequency_cm-1": 1181, "symmetry": "Bg", "allowed_in": "Raman", "gruneisen_parameter": 0.58, "slope_cm-1_per_GPa": 3.0, "kinetic_energy_and_motion": "B 66%, O 34%; stretches B–O"}, {"frequency_cm-1": 1189, "symmetry": "Bu", "allowed_in": "infrared", "gruneisen_parameter": 0.75, "slope_cm-1_per_GPa": 3.9, "kinetic_energy_and_motion": "O 52%, B 48%; stretches B–O"}], "bulk_modulus_GPa": 228, "percent_change_of_axes_for_1_percent_of_volume": {"a": 0.33, "b": 0.35, "c": 0.27}}, "ground_state": {"method": "r²SCAN+U", "program": "dft", "energy_above_hull_meV_per_atom": 7, "magnetic_order": "antiferromagnetic"}, "notes_on_the_results": {"notes": ["A separate calculation of its harmonic spectrum, by frozen waves, found no imaginary mode at its own wavevectors.", "The remaining notes are on the crystal's structure and ground state.", "The crystal's structure is within 0.1 Å of space group Cmcm.", "The crystal's relaxation began in space group Cmcm with 24 atoms in the primitive cell, and didn't keep that symmetry."]}, "run_times": {"this_property": ["r²SCAN+U relaxation in a fixed cell, 9 runs (48 atoms, 108 k-points, spin-polarised): from 92 s (3 steps) to 3.9 min (6 steps) on 16 vCPUs (AMD EPYC), summing to 26 min.", "r²SCAN+U finite-difference Γ-point phonons with their ground state, 3 runs (48 atoms, 32 k-points, spin-polarised): 46 to 55 min each on 16 vCPUs (AMD EPYC), summing to 2.6 h.", "Together these used 48 vCPU-hours."]}}